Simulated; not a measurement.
{"formula": "BaNiZnGa2", "space_group": "P4/mmm", "property": "orbital make-up of the electronic states", "method": {"name": "r²SCAN, with Löwdin's projections of the states", "program": "our DFT code", "known_error": "In our tests on 61 crystals, our DFT code and VASP agreed within 0.05 eV on a centre and 1 point on a share nine times in ten, but another choice of orbitals often changes a share by 10 to 60% of itself, and typically moves a centre by 0.1 eV, or by 0.3 for an early metal's d and 0.7 for a metal's p."}, "notes": ["Our DFT code projects the states on free atoms' orbitals, made orthogonal by Löwdin's method, and our own script averages over energy, so counts and shares are approximate.", "A shell's centre is the mean energy of the middle 80% of its filled states, over all its element's atoms, and its marks are the means around their 10% and 90% points. Its count includes its share of the bonds, so a formally empty shell has one too.", "In our tests against measurement (in arXiv:1505.05245 and arXiv:2007.11150), r²SCAN put the d states of Zn and Cd 1.6 to 3.2 eV too high.", "Energies are from the Fermi level, and states are counted down to −12 eV, or −17 for Ba 5p, Zn 3d, Ga 4s and Ga 4p. A shell may have gaps between its marks, so its centre is a mean and needn't be a level. Weight in a distant band can pull a mark far out, and the centre too.", "Densities of states are of both spins, and are converged to about 5%, except beside narrow peaks and in dips. Those at the Fermi level are averaged over about 0.1 eV, so beside a steep edge they take in its tail.", "The rest of the states lies in shells that aren't named, such as most elements' outer s, or in no orbital, as between the atoms. Most metals' empty p shells aren't projected on, so their neighbours' counts and shares take in part of that weight.", "The empty d shell of Ba is projected on for the shares, and not for the counts.", "The d shell of Ba is wide enough to take in part of the neighbours' states, so its weight at the Fermi level can be too high.", "These states are calculated without spin–orbit coupling, which would split Ba 5p."], "structure": {"cell": {"a": 4.669, "c": 4.792}, "sites": [["Ba", "1a", 0, 0, 0], ["Ni", "1d", 0.5, 0.5, 0.5], ["Zn", "1c", 0.5, 0.5, 0], ["Ga", "2e", 0, 0.5, 0.5]], "relaxed_in": "r²SCAN", "starting_structure": "a calculated one from the Alexandria database"}, "values": {"filled_shells": {"Ba 5p": {"electrons_per_atom": 5.9, "centre_eV": -13.68, "lower_mark_eV": -13.9, "upper_mark_eV": -12.5}, "Ni 3d": {"electrons_per_atom": 8.9, "centre_eV": -2.67, "lower_mark_eV": -3.5, "upper_mark_eV": -1.7}, "Zn 3d": {"electrons_per_atom": 10.0, "centre_eV": -7.51, "lower_mark_eV": -7.6, "upper_mark_eV": -7.4}, "Ga 4s": {"electrons_per_atom": 1.5, "centre_eV": -6.29, "lower_mark_eV": -8.4, "upper_mark_eV": -3.6}, "Ga 4p": {"electrons_per_atom": 2.5, "centre_eV": -2.74, "lower_mark_eV": -7.9, "upper_mark_eV": -0.4}}, "states_at_the_fermi_level_per_eV_per_atom": 0.36, "mean_states_per_eV_per_atom_in_ranges_from_the_fermi_level": {"−1.5 to 0 eV": 0.36, "−0.3 to 0 eV": 0.41, "0 to 0.3 eV": 0.32, "0 to 1.5 eV": 0.49}, "shares_at_the_fermi_level_percent": {"Ga 4p": 38, "Ba 5d": 30, "Ni 3d": 22, "Ga 4s": 2, "the rest": 8}, "states_at_the_fermi_level_per_eV_per_atom_of_its_element": {"Ba 5d": 0.53, "Ni 3d": 0.39, "Zn 3d": 0.005, "Ga 4s": 0.02, "Ga 4p": 0.34}}, "ground_state": {"method": "r²SCAN", "program": "our DFT code", "energy_above_hull_meV_per_atom": 125, "magnetic_order": "none"}, "notes_on_the_results": {"notes": ["Within 1.5 eV of the Fermi level the density of states, per eV and atom and averaged over about 0.1 eV, is highest (0.75) at −0.45 eV. It stays above half of that from −0.68 to −0.12 eV. Within 1.5 eV of the Fermi level it is lowest (0.16) at −0.85 eV."]}, "run_times": {"this_property": ["Our DFT code, r²SCAN single point with density of states, 2 runs (5 atoms, 8×8×8 k-mesh, 14×14×14 k-mesh for the density of states): 21 to 27 s each on 4 vCPUs (AMD EPYC).", "Of these, the runs added for the analysis of the shells (methods run: r²SCAN) used 1.8 vCPU-minutes.", "Of these, the runs added for the analysis of the Fermi level (methods run: r²SCAN) used 84 vCPU-seconds.", "A calculation may also rest on runs that weren't added for it."]}}